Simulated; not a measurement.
{"formula": "SbF5", "space_group": "C2/c", "property": "Bader charges", "method": {"name": "r²SCAN+rVV10, with Bader's analysis of the density", "program": "our DFT code", "known_error": "In our tests on over 100 crystals, our DFT code's and VASP's mean charges of an element differed by 0.01 e in the median, and by about 0.3 e at most, in perchlorates, where our DFT code's match a calculation with all the electrons."}, "notes": ["Sites are numbered by element in the order of the structure's list, and are given only where an element's atoms differ by 0.05 e or more.", "A Bader charge is not an oxidation state: in a salt it's usually smaller, and in an alloy it also counts how the atoms share the space.", "Our own script averages the atoms' charges, and gives any maximum of the density on a bond between two like atoms of a non-metal or metalloid to those atoms.", "The values leave out spin–orbit coupling.", "The remaining notes are on the crystal's structure and ground state.", "The gap of a halide in r²SCAN+rVV10 is typically 25 to 35% too narrow, by our tests."], "caution": "The crystal's structure or ground state is in some doubt; see the notes after the results.", "structure": {"cell": {"a": 9.496, "b": 4.891, "c": 7.557, "beta": 113.87}, "sites": [["Sb", "4a", 0, 0, 0], ["F", "4e", 0, 0.1543, 0.25], ["F", "8f", 0.0925, 0.314, 0.959], ["F", "8f", 0.1924, 0.1523, 0.6382]], "relaxed_in": "r²SCAN+rVV10", "starting_structure": "a calculated one from the Alexandria database"}, "values": {"mean_charges_e": {"Sb": 3.38, "F": -0.68}, "charges_of_unlike_sites_e": {"F1": -0.72, "F2": -0.66, "F3": -0.66}, "mean_basin_volumes_Å3": {"Sb": 8.4, "F": 14.4}}, "ground_state": {"method": "r²SCAN+rVV10", "program": "our DFT code", "energy_above_hull_meV_per_atom": 0, "magnetic_order": "none"}, "notes_on_the_results": {"notes": ["The remaining notes are on the crystal's structure and ground state.", "The crystal's relaxation moved far from the starting structure."]}, "run_times": {"this_property": ["Our DFT code, r²SCAN+rVV10 single point with Bader charges (12 atoms, 240 k-points): 7 s on 16 vCPUs (AMD EPYC)."]}}